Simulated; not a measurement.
{"formula": "BaMoF6", "space_group": "R-3", "property": "refractive index and optical absorption", "method": {"name": "r²SCAN+U by independent particles, moved to HSE06's gap, without excitons, local fields, phonons or spin–orbit coupling", "program": "dft", "known_error": "We have no test on magnets, and in our tests on 54 other crystals with direct gaps over 1.2 eV, it missed the refractive index measured below the gap by 3% on average."}, "notes": ["In a magnet one shift for all transitions is crude, and those within an ion's own shell, which colour many such crystals, are missing.", "The onsets share the error of HSE06's gap. In our one test on a magnet of a 4d or 5d metal HSE06's gap was about 2 eV wider than the measured one, and in 44 magnetic insulators of 3d metals it missed by 0.7 eV on average.", "Coordinates of k are in the reciprocal axes of the conventional cell.", "The remaining notes are on the crystal's structure and ground state.", "The gap in r²SCAN+U may be too narrow, but a U on Mo or W can also open a gap in a crystal that is really a metal.", "r²SCAN+U can choose the wrong magnetic order, or give one to a crystal that really has none."], "caution": "Some of these results are doubtful; see the notes after them.", "values": {"refractive_index_at_long_wavelengths": 1.54, "electronic_permittivity": 2.37, "refractive_index_at_589_nm": 1.56, "refractive_index_at_589_nm_by_polarisation": {"across c": 1.55, "along c": 1.58}, "birefringence_at_long_wavelengths": 0.019, "birefringence_at_589_nm": 0.023, "abbe_number": null, "onset_of_direct_absorption_at_1_per_μm_eV": 5.48, "onset_above_band_gap_eV": 3.17, "onset_of_direct_absorption_at_10_per_μm_eV": 5.74, "direct_absorption_at_589_nm_per_μm": 0, "efficiency_of_an_ideal_solar_cell_0.5_μm_thick_by_direct_absorption_percent": 1.3}, "structure": {"cell": {"a": 5.494, "c": 16.28}, "sites": [["Ba", "3a", 0, 0, 0], ["Mo", "3b", 0, 0, 0.5], ["F", "18f", -0.0393, 0.2625, 0.5733]], "relaxed_in": "r²SCAN+U (U = 2.7 eV on Mo)", "starting_structure": "a guess, made by putting other elements into another crystal's structure, and relaxing or resizing it with learned potentials"}, "ground_state": {"method": "r²SCAN+U", "program": "dft", "energy_above_hull_meV_per_atom": 66, "magnetic_order": "ferromagnetic", "kind_of_order_is_decided_in_this_method": false}, "notes_on_the_results": {"notes": ["Every transition is moved up by 0.35 eV, which makes the least direct gap 2.37 eV, as in HSE06. The band gap in HSE06 is 2.30 eV, and without phonons nothing is absorbed between the two.", "The transition across r²SCAN+U's least direct gap, at a point near k = (0.14, 0.06, 1), is forbidden or nearly so: its Kane energy 2|p|²/m is under 0.01 eV. No transition at that point up to 3.0 eV higher has a mean Kane energy of 1 eV.", "Direct absorption that is under 1 per μm, but can still matter in a thick piece, begins at the least direct gap of 2.37 eV.", "Some polarisation reaches 1 per μm at 2.39 eV, but from 2.47 to 5.45 eV none does, and only at 5.51 eV do they all. By axis, it is first reached at 5.51 eV across c and 2.39 eV along c. In between, the strongest absorption falls back to 0.00 per μm, at 2.63 eV.", "Up to 9 eV, the mean ε₂, smoothed by 0.1 eV, has peaks of 1.4 at 6.0 eV, 1.1 at 7.1 eV and 1.6 at 8.2 eV.", "The mean index rises by 0.0001 from 656 to 486 nm, for an Abbe number of 4821.6, which doesn't count, since the crystal absorbs at or near those wavelengths.", "Sunlight (AM1.5G) offers 8.9 mA/cm² above the band gap of 2.30 eV, of which a film 500 nm thick on a mirror, with no reflection at its front, absorbs 0.7 by direct transitions. With only the radiative loss of a perfect absorber with that gap, a film's efficiency would be 1.3%.", "A weaker band lies below the main absorption, and the onset at 1 per μm may be either's.", "The remaining notes are on the crystal's structure and ground state.", "The crystal lies 66 meV per atom above another structure of this formula, one built by analogy with a form of BaCrF₆, in space group P-1.", "The magnetic order is undecided, since the lowest states are too close to rank with confidence.", "The gap depends on the order: in r²SCAN+U and on the same k-points, another state, with opposed spins and no net moment, has a gap that is 0.11 eV wider."]}, "run_times": {"this_property": ["HSE06 single point with band energies, 2 runs (8 atoms, 4×4×4 k-mesh, bands at 3 k-points, spin-polarised): 25 to 27 s each on 16 vCPUs (AMD EPYC).", "PBEsol+U single point, 2 runs (8 atoms, 25 k-points, spin-polarised): 6 s each on 4 vCPUs (AMD EPYC).", "PBEsol+U search for the lowest filling of the orbitals (8 atoms, 25 k-points, spin-polarised, light settings): 15 s on 4 vCPUs (AMD EPYC).", "r²SCAN+U single point with independent-particle optics (8 atoms, 392 k-points, 73 bands, k·p interpolation between the k-points, spin-polarised): 32 s on 16 vCPUs (AMD EPYC).", "r²SCAN+U single point with independent-particle optics (8 atoms, 392 k-points, 1 k-point for the optics, 23 empty bands, spin-polarised): 14 s on 16 vCPUs (AMD EPYC).", "Together these used 28 vCPU-minutes."]}}